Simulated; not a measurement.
{"formula": "Ca2YPt", "space_group": "P4mm", "property": "relaxed structure and formation energy", "method": {"name": "r²SCAN", "program": "our DFT code", "known_error": "On alloys and other crystals with few anions or none in our tests, it missed measured formation enthalpies by 0.05 eV per atom and volumes by 1.5% on average. Its competing phases and elements may have used any of our builds. Put on one zero, their energies agreed within 0.13 meV per atom in nine of ten, but about one magnetic run in fifty ended in another state."}, "notes": ["A learned potential took the relaxation's first steps, and DFT finished it. No distortion of lower symmetry was looked for, except any that an order of spins or orbitals brings, so the crystal may be unstable against one.", "The values with spin–orbit coupling rest on a further run, with no atom moved. All the others leave it out. In our tests on six compounds, our DFT code and VASP differed by 0.01 eV per atom on average in the coupling's effect on the formation energy.", "The hull is built from a list of measured and predicted phases of these elements, in the same method. Most of those were relaxed by a learned potential and then loosely by DFT, which in a few left the potential's cell as it was.", "In our tests the cohesive energies of 22 transition metals missed by 0.4 eV per atom on average, and a compound carries its elements' errors in proportion.", "The states at the Fermi level are averaged over about 0.1 eV.", "A label such as Ca1 counts that element's sites, in the structure's order.", "The formation energy is relative to fcc Ca, hcp Y (ferromagnetic in r²SCAN, unlike the real metal; the moments lower that metal by about 40 meV per Y atom) and fcc Pt.", "Our list of phases has no other structure of this formula, so none was compared."], "structure": {"cell": {"a": 3.583, "c": 9.491}, "sites": [["Ca", "1a", 0, 0, 0], ["Ca", "1b", 0.5, 0.5, 0.3381], ["Y", "1a", 0, 0, 0.6554], ["Pt", "1b", 0.5, 0.5, 0.8054]], "relaxed_in": "r²SCAN", "before_relaxation": {"source": "a calculated one from the Alexandria database", "space_group": "P4mm", "cell": {"a": 3.606, "c": 9.341}, "sites": [["Ca", "1a", 0, 0, 0], ["Ca", "1b", 0.5, 0.5, 0.3347], ["Y", "1a", 0, 0, 0.6488], ["Pt", "1b", 0.5, 0.5, 0.8015]]}}, "values": {"formation_energy_eV_per_atom": -0.601, "energy_above_hull_meV_per_atom": 97, "cohesive_energy_eV_per_atom": 4.09, "band_gap_eV": 0.0, "states_at_fermi_level_per_eV_per_atom": 0.62, "unenhanced_sommerfeld_coefficient_mJ_per_K2_per_mol_of_atoms": 1.45, "density_g_per_cm3": 4.96, "volume_Å3_per_atom": 30.45, "magnetic_order": "none", "formation_energy_with_spin_orbit_eV_per_atom": -0.581, "band_gap_with_spin_orbit_eV": 0.0, "states_at_fermi_level_with_spin_orbit_per_eV_per_atom": 0.63, "dimensions_of_bonding": 3, "is_polar": true, "nearest_neighbours_Å": {"Y–Pt": 2.91, "Ca–Pt": 3.14, "Ca–Ca": 3.58}, "neighbours": {"Ca1": "4 Pt at 3.14 Å, 1 Y at 3.27 Å and 8 Ca (4 at 3.58 and 4 at 4.09 Å)", "Ca2": "8 Ca (4 at 3.58 and 4 at 4.09 Å) and 4 Y at 3.94 Å", "Y": "4 Pt at 2.91 Å, 5 Ca (1 at 3.27 and 4 at 3.94 Å) and 4 Y at 3.58 Å", "Pt": "4 Y at 2.91 Å and 4 Ca at 3.14 Å"}, "shortest_distances_of_other_pairs_Å": {"Pt–Pt": 3.58}, "lowest_mixture_of_other_formulas": [{"formula": "Ca5Pt", "space_group": "Pnma", "share_of_atoms": 0.45, "formation_energy_eV_per_atom": -0.432, "structure_is_by_analogy": true}, {"formula": "Y2Pt", "space_group": "Pnma", "share_of_atoms": 0.375, "formation_energy_eV_per_atom": -0.998, "structure_is_from": "the Materials Project"}, {"formula": "Ca5Pt2", "space_group": "C2/c", "share_of_atoms": 0.175, "formation_energy_eV_per_atom": -0.738, "structure_is_from": "the Materials Project"}], "energy_above_that_mixture_meV_per_atom": 97}, "notes_on_the_results": {"notes": ["No lower state came from starting with parallel or opposed spins."]}, "run_times": {"relaxation_and_ground_state": ["The learned potential PET-MAD, first guess at the structure, which DFT may not use (4 atoms): 7 s on 4 vCPUs (AMD EPYC).", "Our DFT code, r²SCAN single point, 14 runs: from 7 s (4 atoms, 256 k-points, light settings) to 95 s (8 atoms, 128 k-points, spin-polarised, light settings) on 4 vCPUs (Intel Xeon), summing to 7.0 min.", "Our DFT code, r²SCAN relaxation (4 atoms, 300 k-points, 6 steps): 34 s on 4 vCPUs (Intel Xeon).", "Our DFT code, r²SCAN relaxation (4 atoms, 1,690 k-points, 5 steps): 16 s on 16 vCPUs (Intel Xeon).", "Our DFT code, r²SCAN single point with band energies (4 atoms, 384 k-points, bands at 178 k-points): 14 s on 4 vCPUs (Intel Xeon).", "Our DFT code, r²SCAN single point with density of states (4 atoms, 1,152 k-points): 31 s on 4 vCPUs (Intel Xeon).", "Our DFT code, r²SCAN+SOC single point with density of states (4 atoms, 1,152 k-points): 16 s on 16 vCPUs (Intel Xeon).", "Together these used 42 vCPU-minutes."]}}